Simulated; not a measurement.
{"formula": "CuAuTeSe3", "space_group": "P2_1/m", "property": "Seebeck coefficient against doping and temperature", "of": {"carriers": "holes"}, "method": {"name": "Boltzmann equation at a constant relaxation time, on HSE06's bands with spin–orbit coupling, as our own script fitted them to its levels and r²SCAN's", "program": "The DFT code and BoltzTraP2 26.3.1", "known_error": "In our tests on five undoped semimetals at 300 K, it had the wrong sign in two, and missed the measured coefficients by 8 to 79 μV/K, while it gave another, Fe₂VAl, a false gap of about 1 eV. In later tests with the DFT code on ScAs and WSi₂, whose bands overlap by over 1 eV, it had the right signs, and missed their small coefficients by up to 7 μV/K. In our tests on 16 doped crystals with gaps under 1 eV in r²SCAN, it missed 66 measured coefficients by 20 μV/K in the median, and nine in ten by under 70. Our checks add no k-points between the lines that a note describes, so a value can occasionally be off by several times what they show, above all where many bands cross near an edge, as in a supercell."}, "notes": ["The undoped values hang on the gap, and the coefficient above all on the assumption that electrons and holes have the same relaxation time. At 300 K they hold only for a perfect crystal, since a real one's defects can outnumber so few carriers.", "Each mass is that of one parabolic band with as many holes and the same conductivity or Seebeck coefficient. Those are of the holes alone, and count the undoped crystal's own among them.", "The values without an axis are for grains of all orientations side by side. In so low a symmetry the axes are the conductivity's principal ones, which are found anew at each doping and temperature.", "While one sign of carrier conducts, the coefficient depends on how the relaxation time changes with energy, and not on its length. The second set of values has scattering in proportion to the density of states, which in doped crystals missed measurements by more, nearly always falling short, and sometimes had the wrong sign.", "Doping only moves the Fermi level in the static crystal's bands, which is crude at 10²¹ per cm³. Phonon drag and polarons are left out, and whether the crystal can be so doped or so heated isn't calculated.", "The remaining notes are on the crystal's structure and ground state.", "The ground state's two gaps alone don't show whether spin–orbit coupling has inverted the bands.", "r²SCAN puts Cu's and Ag's filled d levels too high, so such a compound's gap is typically 0.6 to 1.1 eV too narrow, and can close."], "caution": "Some of these results are doubtful; see the notes after them.", "values": {"net_doping_per_cm3": [1e+18, 1e+19, 1e+20, 1e+21], "seebeck_coefficient_microvolt_per_K": {"300 K": [424, 232, 85, 45], "600 K": [182, 318, 152, 82], "900 K": [-23, 184, 216, 115]}, "seebeck_coefficient_with_scattering_by_density_of_states_microvolt_per_K": {"300 K": [377, 185, 48, null], "600 K": [65, 253, 90, -36], "900 K": [-107, 62, 126, -14]}, "seebeck_coefficient_by_axis_microvolt_per_K": {"best conducting": {"300 K": [415, 223, 77, 30], "600 K": [290, 308, 151, 67], "900 K": [-249, 237, 211, 100]}, "second": {"300 K": [427, 235, 86, 26], "600 K": [396, 326, 138, 54], "900 K": [83, 313, 193, 86]}, "third": {"300 K": [468, 275, 113, null], "600 K": [-250, 326, 207, 138], "900 K": [226, null, 284, 167]}}, "conductivity_over_relaxation_time_1e18_per_ohm_m_s": {"300 K": [0.067, 0.66, 5.7, 30], "600 K": [0.12, 0.57, 5.1, 28], "900 K": [0.64, 0.75, 4.2, 26]}, "conductivity_over_relaxation_time_by_axis_1e18_per_ohm_m_s": {"best conducting": {"300 K": [0.1, 0.99, 7.7, 36], "600 K": [0.14, 0.79, 6.7, 34], "900 K": [0.83, 0.86, 5.4, 30]}, "second": {"300 K": [0.086, 0.85, 7.5, 29], "600 K": [0.12, 0.75, 6.6, 27], "900 K": [0.6, 0.81, 5.1, 24]}, "third": {"300 K": [0.014, 0.14, 1.8, null], "600 K": [0.098, 0.19, 1.9, 23], "900 K": [0.5, 0.59, 2.1, 22]}}, "undoped_seebeck_coefficient_microvolt_per_K": {"300 K": -51, "600 K": -43, "900 K": -51}, "undoped_seebeck_coefficient_with_scattering_by_density_of_states_microvolt_per_K": {"300 K": -184, "600 K": -135, "900 K": -125}, "undoped_seebeck_coefficient_by_axis_microvolt_per_K": {"best conducting": {"300 K": -662, "600 K": -358, "900 K": -265}, "second": {"300 K": 249, "600 K": 102, "900 K": 61}, "third": {"300 K": 512, "600 K": 296, "900 K": 205}}, "undoped_conductivity_over_relaxation_time_1e18_per_ohm_m_s": {"300 K": 0.0012, "600 K": 0.11, "900 K": 0.65}, "undoped_conductivity_over_relaxation_time_by_axis_1e18_per_ohm_m_s": {"best conducting": {"300 K": 0.0014, "600 K": 0.14, "900 K": 0.88}, "second": {"300 K": 0.0013, "600 K": 0.11, "900 K": 0.6}, "third": {"300 K": 0.00087, "600 K": 0.084, "900 K": 0.48}}, "undoped_carriers_of_each_sign_per_cm3": {"300 K": 8100000000000000.0, "600 K": 8.6e+17, "900 K": 5.8e+18}, "fermi_level_below_the_valence_band_top_eV": {"300 K": [-0.07, 0.0, 0.11, 0.37], "600 K": [-0.17, -0.07, 0.08, 0.34], "900 K": [-0.2, -0.15, 0.03, 0.3]}, "conductivity_mass_in_electron_masses": {"300 K": [0.42, 0.43, 0.5, 0.94], "600 K": [0.49, 0.5, 0.55, 1.0], "900 K": [0.61, 0.62, 0.67, 1.1]}, "seebeck_mass_in_electron_masses": {"300 K": [0.58, 0.58, 0.64, 1.5], "600 K": [0.63, 0.63, 0.67, 1.4], "900 K": [0.75, 0.76, 0.82, 1.4]}, "highest_power_factor_over_relaxation_time_1e10_W_per_m_K2_s": {"300 K": null, "600 K": 19, "900 K": 34}, "doping_at_that_power_factor_per_cm3": {"300 K": null, "600 K": 1e+21, "900 K": 1e+21}, "seebeck_coefficient_at_that_power_factor_microvolt_per_K": {"300 K": null, "600 K": 82, "900 K": 115}, "with_a_coefficient_of_at_least_100_microvolt_per_K": {"highest_power_factor_over_relaxation_time_1e10_W_per_m_K2_s": {"300 K": 4.4, "600 K": 12}, "doping_at_that_power_factor_per_cm3": {"300 K": 4e+19, "600 K": 1e+20}, "seebeck_coefficient_at_that_power_factor_microvolt_per_K": {"300 K": 131, "600 K": 134}}, "gap_of_these_bands_eV": 0.37}, "structure": {"cell": {"a": 4.752, "b": 7.524, "c": 8.282, "beta": 96.91}, "sites": [["Cu", "2e", 0.4282, 0.25, 0.3453], ["Au", "2a", 0, 0, 0], ["Te", "2e", 0.6301, 0.25, 0.069], ["Se", "2e", 0.5705, 0.25, 0.6304], ["Se", "4f", 0.106, 0.5036, 0.3043]], "relaxed_in": "r²SCAN", "starting_structure": "a calculated one, made by putting other elements into a structure from the Materials Project or the Crystallography Open Database and relaxing it with the learned potential PET-OMat"}, "ground_state": {"method": "r²SCAN", "program": "dft", "energy_above_hull_meV_per_atom": 45, "magnetic_order": "none"}, "notes_on_the_results": {"notes": ["The bands are r²SCAN's, corrected by a fit to HSE06's own levels at 39 k-points. Near the edges the fit misses a point that is left out of it by about 6 meV, on average.", "The bands have a gap of 0.37 eV, against a gap of 0.05 eV in r²SCAN with spin–orbit coupling. HSE06 was made self-consistent on a thin k-mesh, which can widen a narrow gap by about 0.05 eV.", "Within 0.3 eV of their top, the valence bands have maxima at the zone-boundary point k = (0.5, 0, −0.5) (one valley). Here k is in the reciprocal axes of the conventional cell. Valleys with a barrier of under 15 meV between them count as one. Where two bands cross, the interpolation can make the crossing look like a valley.", "The sums count the calculated bands' states within 1.2 eV of the band edges, with BoltzTraP2's limit on the Fermi function's argument (fd._FD_XMAX) set to 60. For the second set, our script finds the mean squared velocity at each energy in bins of 0.005 meV, on up to eight randomly shifted k-meshes.", "BoltzTraP2 interpolated the bands from 1,882 k-points that symmetry leaves distinct, and misses further points near the edges by about 1 meV. The crystal's lattice planes lie up to 8.2 Å apart, so each k-point near a band edge was put on a line of 16 across the zone, at right angles to those planes. As a check, the sums were repeated with lines of half as many, and with a Fourier series that is smoother from one line to the next, each time with other random shifts. That changes the given tables of Seebeck coefficients and conductivities by 5% or less, with a coefficient's size taken as at least 86 μV/K and at most 500. Any that it changes by over 5%, or doesn't give, is null, as is an axis's coefficient wherever its conductivity is. So is any mass or power factor that rests on one, or itself changes by over 10%, or whose best doping isn't settled.", "If the real crystal has a gap, even HSE06 may leave it too narrow or closed, since the structure was relaxed without one, which can move the bonds that set it.", "The undoped crystal's own electrons and holes change the coefficient by 10 μV/K or more up to 10¹⁸ per cm³ at 600 K and up to 10¹⁹ at 900 K, and the second set's often at heavier doping and lower temperature too. Those values, of which some even have their sign reversed, hang on the gap, and on giving electrons and holes the same relaxation time.", "The highest power factor is sought among the dopings of 10¹⁷ to 10²¹ per cm³ that give the coefficient the carriers' own sign, and leave the Fermi level within 0.5 eV of the gap. At 600 and 900 K it is still rising at one of those limits. At 600 K its coefficient is under 100 μV/K in size, so the carriers' own conduction of heat would leave a poor thermoelectric."]}, "run_times": {"this_property": ["r²SCAN+SOC single point with band energies, 8 runs (12 atoms, 168 k-points): from 38 s (bands at 77 k-points) to 2.2 min (bands at 64 k-points) on 16 vCPUs, summing to 11 min.", "Gaussian-process model of a hybrid's correction to the bands, 3 runs: 1 to 2 s each on 4 vCPUs (Intel Xeon), summing to 4 s.", "HSE06+SOC single point with band energies, 4 runs (12 atoms, 16 k-points, light settings): from 96 s (bands at 9 k-points) to 2.7 min (bands at 6 k-points) on 32 vCPUs (Intel Xeon), summing to 8.0 min.", "r²SCAN+SOC single point with band energies, 21 runs (12 atoms, 168 k-points): from 79 s (bands at 75 k-points) to 3.7 min (bands at 76 k-points) on 16 vCPUs (Intel Xeon), summing to 53 min.", "BoltzTraP2, band interpolation and Boltzmann transport, 3 runs (12 atoms, 7 bands): from 10 s (945 irreducible k-points) to 18 s (1,882 irreducible k-points) on 4 vCPUs (Intel Xeon), summing to 45 s.", "BoltzTraP2, band interpolation and search for valleys (12 atoms, 7 bands, 302 irreducible k-points): 3 s on 4 vCPUs (Intel Xeon).", "Together these used 21 vCPU-hours."]}}